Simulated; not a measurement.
{"formula": "SrIr2GaGe", "space_group": "P4/nmm", "property": "Mössbauer parameters", "of": {"nucleus": "193Ir"}, "method": {"name": "r²SCAN", "program": "dft", "known_error": "These runs use's own PAW data, which differ from the ground state's."}, "notes": ["Spin–orbit coupling is left out, which can move the gradients at and beside Ir. In our tests it moved some heavy elements' by next to nothing, and Bi's in Bi₂Se₃ by over half."], "structure": {"origin_choice": 2, "cell": {"a": 4.24, "c": 10.428}, "sites": [["Sr", "2c", 0.25, 0.25, 0.2495], ["Ir", "2a", 0.75, 0.25, 0], ["Ir", "2c", 0.25, 0.25, 0.6337], ["Ga", "2b", 0.75, 0.25, 0.5], ["Ge", "2c", 0.25, 0.25, 0.8751]], "relaxed_in": "r²SCAN", "starting_structure": "a calculated one from the Open Quantum Materials Database"}, "values": {"sites": {"Ir1": {"isomer_shift_mm_per_s": -0.48, "quadrupole_splitting_mm_per_s": 2.29, "Vzz_1e21_V_per_m2": 14.9, "asymmetry": 0, "Vzz_axis": "along c"}, "Ir2": {"isomer_shift_mm_per_s": 1.01, "quadrupole_splitting_mm_per_s": -2.54, "Vzz_1e21_V_per_m2": -16.5, "asymmetry": 0, "Vzz_axis": "along c (towards a neighbouring Ge)"}}, "mean_isomer_shift_mm_per_s": 0.27}, "ground_state": {"method": "r²SCAN", "program": "dft", "energy_above_hull_meV_per_atom": 8, "magnetic_order": "none"}, "notes_on_the_results": {"notes": ["The parameters are for atoms at rest. Velocities are for the γ ray of 73 keV. The splitting has the sign of eQVzz, for the ground level's tabulated quadrupole moment Q of +751 mb (Stone, IAEA, INDC(NDS)-0833, 2021). A site's number counts its element's sites in the structure's order.", "By Löwdin's projections in the DFT code, Ir1's d orbitals hold 8.10 electrons, and dxy + dx²−y² − (dxz + dyz)/2 − dz² is −0.24, with z along the axis of Vzz; Ir2's d orbitals hold 8.22 electrons, and dxy + dx²−y² − (dxz + dyz)/2 − dz² is +0.11, with z along the axis of Vzz. These counts move charge from anions to cations, so they compare only between sites with like neighbours, and to about 0.03 electron. A positive imbalance makes Vzz more positive, but uneven p orbitals, which aren't counted, often outweigh it.", "The isomer shift is against Ir metal, from the density at the nucleus by a straight line that is fitted to the measured shifts of 7 sites. So few sites make the known error itself unsure, and five of them are complex ions, which we calculated in salts of our own choice."]}, "run_times": {"this_property": ["r²SCAN single point with electric field gradients (10 atoms, 2,250 k-points): 56 s on 4 vCPUs (Intel Xeon).", "r²SCAN single point with electric field gradients on a coarser k-mesh as a check (10 atoms, 968 k-points): 28 s on 4 vCPUs (Intel Xeon).", "r²SCAN single point (10 atoms, 486 k-points): 27 s on 4 vCPUs (AMD EPYC).", "Together these used 7.4 vCPU-minutes."]}}